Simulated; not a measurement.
{"formula": "Dy4MgRh", "space_group": "F-43m", "property": "Bader charges", "method": {"name": "r²SCAN, with Bader's analysis of the density", "program": "our DFT code", "known_error": "In our tests on ten compounds of lanthanides with 4f in the core, our DFT code's charge on the lanthanide was 0.03 to 0.08 e higher than VASP's, and no other element's differed by more."}, "notes": ["Sites are numbered by element in the order of the structure's list, and are given only where an element's atoms differ by 0.05 e or more.", "A Bader charge is not an oxidation state: in a salt it's usually smaller, and in an alloy it also counts how the atoms share the space.", "Our own script averages the atoms' charges, and gives any maximum of the density on a bond between two like atoms of a non-metal or metalloid to those atoms.", "Electrons between the atoms, as in an electride, count as an atom's unless the density has a maximum there.", "The remaining notes are on the crystal's structure and ground state.", "Dy is calculated as trivalent, with its 4f electrons held in the core, so their moment and levels are left out. Its PAW file is pslibrary's, regenerated with an added f projector that was set by agreement with VASP."], "caution": "Some of these results are doubtful; see the notes after them.", "values": {"mean_charges_e": {"Dy": 0.78, "Mg": null, "Rh": -2.4}, "charges_of_unlike_sites_e": {"Dy1": 1.1, "Dy2": 0.41, "Dy3": 0.92}, "mean_basin_volumes_Å3": {"Dy": 24.9, "Mg": 25.3, "Rh": 32.0}, "electrons_outside_the_atoms_per_formula_unit": null}, "structure": {"cell": {"a": 13.66}, "sites": [["Dy", "16e", 0.0962, 0.0962, 0.0962], ["Dy", "24f", 0.3143, 0, 0], ["Dy", "24g", 0.5626, 0.25, 0.25], ["Mg", "16e", 0.3291, 0.3291, 0.3291], ["Rh", "16e", 0.8918, 0.8918, 0.8918]], "relaxed_in": "r²SCAN", "starting_structure": "a calculated one from the Materials Project"}, "ground_state": {"method": "r²SCAN", "program": "our DFT code", "energy_above_hull_meV_per_atom": 0, "magnetic_order_without_4f_moments": "none"}, "notes_on_the_results": {"notes": ["The density has maxima away from the nuclei, whose 0.26 electrons per formula unit belong to no atom.", "Some are so faint that a small change of the density could remove them. Mg has −0.44 e with them and about −0.66 without, so its charge is not settled."]}, "run_times": {"this_property": ["Our DFT code, r²SCAN single point with Bader charges (24 atoms, 5×5×5 k-mesh): 2.4 min on 4 vCPUs (AMD EPYC)."]}}